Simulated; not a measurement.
{"film": "amorphous InGaZnO₄", "defect": "one N in place of an O", "series": "N atoms in place of O in amorphous InGaZnO₄, from site to site", "method": "Plane-wave PAW DFT in our DFT code, at the one k-point (¼, ¼, ¼) and at the film's own fixed lattice. r²SCAN found the structures, with the middle of a smooth cutoff at 330 eV in the searches and then at 540 eV. HSE06, DD-PBE0 and HISS are single points at those structures, at 510 eV. DD-PBE0 has 1/ε∞ = 0.276 of exact exchange, by the film's calculated ε∞, and HISS is a double range-separated hybrid. An even number of electrons was relaxed without spin, and then tested for a lower magnetic state in r²SCAN, but not in the hybrids. \"HSE06, relaxed\" is no single point, but has each structure converged again in HSE06. At each charge DFT relaxed starting structures about the site. Where a first round of those gave a form of the wanted sort, with an even number of electrons, a learned potential proposed more. The lowest form of that sort was taken, which needn't be the lowest in the cell. Where hops were searched, it then settled, step by step, into any lower minimum that it reaches with its charge kept, either over less than 0.2 eV or, if that minimum is no hop away, by a way no higher than its lowest hop. The film wasn't annealed about it. At −1 it's the ion N³⁻ at the chosen O's site, or within 2.5 Å of it. At 0 that N has one hole, and at +1 it's bonded to a neighbouring O, wherever the two then lie. A lone N with two holes, or one that is bonded to several O, wasn't searched. A single hole counts as trapped if two atoms have at least 0.45 of its spin in r²SCAN, by Hirshfeld's moments. r²SCAN tends to spread a hole, and to distort the film too little about it. It may find none where a hybrid would, and the hybrids' single points may bind one too weakly. That, or a missed form, would make the correlation energy U too low. A formation energy has the Fermi level at the same method's conduction edge, counts N from ½N₂ and O from ½O₂ at rest, and has Kumagai and Oba's correction for a charge's images. A level (q/q′) is the Fermi level at which those charges' lowest forms tie. Unless they say otherwise, levels are counted from the same method's conduction edge in the perfect cell, with its atoms at rest, so a positive one is in the band. The valence edge is that cell's highest filled level, and a level under it means that the holes would rather be in the band. Two charges' forms may lie at different places, and what is calculated from both then includes the energy of that move. The edges are from a 2×2×2 mesh through Γ. Electrons that spread over more than a quarter of the atoms are the band's, and give no value. Atoms' charges and spins, lengths and harmonic wavenumbers are r²SCAN's, the last with all but the defect's own atoms held. A free energy adds the ideal gases, those atoms' modes and an O₂'s spin states, less the chosen O's three modes for each O of the film that those atoms include or replace, and no other change in the film's vibrations or edges. To see whether the glass itself had relaxed, each of r²SCAN's forms was undone and relaxed, which can miss a gain. A form one hop away wasn't, and may include one. It's the end of a hop that was recorded, and others may end lower. In, Ga and Zn count as bonded to O, F or N within 2.65, 2.35 and 2.5 Å, and to Cl within 0.35 more. Two anions are bonded within 2.1 Å, or 2.3 with Cl. A metal's count of O leaves out an added O₂. Its bond to O is broken or made if it passes that length by 0.15 Å on both sides. Coordinates are in Å from the middle of the defect's anions, or from the O that has most of a lone hole, as are a form's distances to the chosen site and to other forms. The film's change leaves out any atom that is added or taken out, with its bonds.", "film's_making": "The film is modelled by 8 cubic, periodic and stoichiometric cells of 168 atoms, with no surface and no hydrogen of their own. A learned potential cooled each from a melt, at 10 K/ps from 1,900 to 700 K, at no pressure. r²SCAN relaxed the cells to zero pressure, though a cube keeps a shear stress of about 1 GPa, and aged them: it put a vacancy (neutral, and +2) or a proton at each O, or a hydride beside each metal atom, relaxed, undid that and relaxed again, and kept any form that was over 0.04 eV lower with no O–O or metal–metal bond. A wider search can still find lower ones. A sputtered or ALD film isn't made so, and its structure may differ.", "known_errors": "At 30 sites of ten such defects in three compositions, r²SCAN's search was repeated with up to twice the starts and other random shakes. Of their 55 forms, 51 kept their energy within 0.05 eV. The other four differed by 0.3 to 0.5 eV (20 to 35% of r²SCAN's mean gap), two each way, so a search can miss a lower form. In cells four times as large, relaxed again in r²SCAN at the lower cutoff and with no new search, 55 formation energies moved by 0.13 eV, and 39 levels by 0.12 (root mean squares; both about 9% of that gap). Those of charged added O, of two holes and of two trapped electrons moved by up to 0.5. At the same structures, 16 r²SCAN levels differed in VASP by 0.04 eV, and 47 formation energies by 0.08 (root mean squares; 3 and 6% of that gap). From each method's conduction edge, 27 two-electron levels of added O, and of N, F or Cl in an O's place, lay on average 0.60 eV higher in r²SCAN than in the RPA with G₀W₀'s edge, and 0.42 higher in HSE06 (20 and 14% of G₀W₀'s gap). DD-PBE0's and HISS's differed from the RPA's by 2 and 4% of it (root mean squares).", "lab_check": "No energy or level of this defect in an amorphous film was compared with a measurement, so those and their trends with composition are unchecked. In crystals, the enthalpies of making Zn₃N₂, GaN and InN from their metals' oxides and N₂, with O₂ given off, were compared with measured ones, at 298 K and with r²SCAN's harmonic modes. HSE06's were 8% too low (0.39 eV for each N; a root mean square), which misses our bar of 0.2 eV, DD-PBE0's 8%, r²SCAN's 6% and HISS's 3%. HSE06's changes between metals were off by 22% of the measured changes, within our bar of 50%. In crystalline ZnO, the (0/−1) level's depth under the conduction edge was compared with a measured optical threshold. HSE06's was 45% too shallow (0.95 eV), which misses our bar of 0.3 eV, r²SCAN's 72%, DD-PBE0's 30% and HISS's 27%, though a threshold can overstate a level's depth. There HSE06 puts most of the neutral form's hole on N, as is observed. The level's change between oxides is unchecked. HSE06's gap of amorphous InGaZnO₄ is 21% under measured ones, and DD-PBE0's and HISS's are 8 to 9% over.", "cell": {"atoms": "In24 Ga24 Zn24 O96", "side_Å": 12.75, "film's_density_g/cm³": 5.84}, "site": "cell 6, site 132 (GaZn3), an O that was chosen at random, apart from its cell's others", "that_O_in_the_perfect_film": {"its_metals_(and_how_many_O_each_has)": "Ga at 1.92 Å (5 O), Zn at 1.94 Å (4 O), Zn at 1.99 Å (4 O), Zn at 2.06 Å (4 O)", "Bader_charge_e": -1.29, "electron's_potential_energy_over_the_mean_at_O_eV": -0.54, "atoms_within_3.5_Å_of_it_xyz": "O 0.00 0.00 0.00; Ga -0.41 1.58 1.00; Zn -1.68 -0.97 -0.12; Zn 0.06 0.57 -1.90; Zn 1.36 -1.39 0.68; O -2.27 1.79 0.29; O 1.56 1.39 2.06; O -1.12 0.88 2.57; O 0.69 -1.56 2.51; O -0.12 -1.01 -2.93; O 0.31 3.11 0.18; O 1.42 -2.77 -0.78; O -1.51 1.74 -2.28; O 1.27 2.06 -2.22; O -1.52 -2.72 -1.07; O 3.23 -0.60 0.71; In -1.42 -1.24 2.89"}, "cell's_gap_eV": {"r²SCAN": 1.39, "HSE06": 2.47, "DD-PBE0": 3.43, "HISS": 3.43, "HSE06, relaxed": 2.52}, "calculated_static_permittivity_in_the_correction": 13.1, "charges": [{"charge": "+1", "starting_structures": "33", "it_is": "N bonded to an O", "bonds": ["O–N at 1.555 Å"], "its_anions": [{"atom": "O", "its_metals_(and_how_many_O_each_has)": "Ga at 1.92 Å (4 O), Zn at 2.08 Å (5 O)", "Bader_charge_e": -0.91}, {"atom": "N", "its_metals_(and_how_many_O_each_has)": "Ga at 1.88 Å (3 O), Zn at 1.89 Å (3 O), Zn at 1.99 Å (3 O)", "Bader_charge_e": -0.92}], "from_the_chosen_site_Å": 1.91, "film's_change": {"furthest_move": "Zn by 0.61 Å", "move_over_0.5_Å": "1 Zn", "bonds_made": "1 Zn–O"}, "atoms_within_3.5_Å_xyz": "O -0.62 0.47 0.04; N 0.62 -0.47 -0.04; Ga 1.50 0.56 1.26; Zn -0.15 -2.19 -0.13; Ga -1.56 0.13 -1.60; Zn 1.45 -0.45 -1.85; O -0.05 0.73 -2.43; O 0.37 -0.10 2.60; Zn -1.84 1.05 1.63; O -1.75 -1.68 -1.33; O 1.94 2.10 0.31; In 0.80 2.56 -1.80; O -1.32 -2.82 1.38", "its_own_atoms'_wavenumbers_cm⁻¹": [776, 692, 595, 525, 302, 274], "highest_filled_Kohn–Sham_level,_where_it's_over_the_valence_edge_and_lies_at_the_defect,_from_the_conduction_edge_eV": {"r²SCAN": -1.21, "HSE06": -2.28, "DD-PBE0": -3.22, "HISS": -3.22, "HSE06, relaxed": -2.17}, "formation_energy_eV": {"r²SCAN": 5.85, "HSE06": 5.98, "DD-PBE0": 6.41, "HISS": 6.54, "HSE06, relaxed": 5.98}, "of_which_the_images'_correction_in_r²SCAN_eV": 0.1, "to_add_for_a_free_energy_eV": {"against": "1 bar of N₂ and 0.2 bar of O₂"}}, {"charge": "0", "starting_structures": "7, of which 1 shared their charge with a band, or had no bond to hold it", "its_anions": [{"atom": "N", "its_metals_(and_how_many_O_each_has)": "Zn at 1.92 Å (3 O), Ga at 1.94 Å (3 O), Zn at 1.98 Å (3 O), Zn at 1.99 Å (3 O)", "Bader_charge_e": -1.31, "spin": 0.45}], "atoms_with_at_least_0.1_of_the_hole's_spin": [{"atom": "N", "its_metals_(and_how_many_O_each_has)": "Zn at 1.92 Å (3 O), Ga at 1.94 Å (3 O), Zn at 1.98 Å (3 O), Zn at 1.99 Å (3 O)", "Bader_charge_e": -1.31, "spin": 0.45, "is_the_defect's_own_atom": true}, {"atom": "O", "its_metals_(and_how_many_O_each_has)": "Zn at 1.87 Å (3 O), In at 2.06 Å (5 O), In at 2.22 Å (6 O)", "Bader_charge_e": -1.21, "spin": 0.14, "from_the_first_Å": 3.04, "is_the_defect's_own_atom": false}, {"atom": "Zn", "Bader_charge_e": 1.27, "spin": 0.1, "from_the_first_Å": 1.99, "is_the_defect's_own_atom": false}], "from_the_chosen_site_Å": 0.03, "film's_change": {"furthest_move": "O by 0.14 Å"}, "atoms_within_3.5_Å_xyz": "N 0.00 0.00 0.00; Zn -1.64 -0.98 -0.11; Ga -0.49 1.64 0.92; Zn 1.36 -1.31 0.61; Zn 0.10 0.60 -1.89; O -1.13 0.94 2.54; O 1.62 1.40 2.09; O 0.72 -1.52 2.48; O -2.31 1.94 0.25; O -0.09 -0.98 -2.88; O 0.31 3.17 0.19; O 1.44 -2.77 -0.80; O -1.48 1.76 -2.28; O -1.53 -2.72 -1.08; O 1.29 2.09 -2.22; In -1.40 -1.18 2.86; O 3.27 -0.58 0.71; O -3.22 -0.44 -1.21", "formation_energy_eV": {"r²SCAN": 4.63, "HSE06": 4.95, "DD-PBE0": 5.0, "HISS": 5.17, "HSE06, relaxed": 4.91}}, {"charge": "−1", "starting_structures": "21", "it_is": "a nitride ion", "its_anions": [{"atom": "N", "its_metals_(and_how_many_O_each_has)": "Ga at 1.88 Å (3 O), Zn at 1.91 Å (3 O), Zn at 1.92 Å (3 O), Zn at 1.94 Å (3 O)", "Bader_charge_e": -1.55}], "from_the_chosen_site_Å": 0.02, "film's_change": {"furthest_move": "O by 0.16 Å"}, "atoms_within_3.5_Å_xyz": "N 0.00 0.00 0.00; Ga -0.46 1.56 0.94; Zn -1.62 -0.99 -0.12; Zn 0.05 0.52 -1.84; Zn 1.30 -1.27 0.65; O -1.13 0.93 2.58; O -2.30 1.93 0.27; O 1.66 1.38 2.16; O 0.74 -1.57 2.56; O 0.33 3.14 0.23; O -0.11 -1.00 -3.02; O 1.43 -2.79 -0.78; O -1.51 1.74 -2.29; O 1.26 2.09 -2.21; O -1.53 -2.75 -1.08; In -1.38 -1.20 2.85; O 3.27 -0.61 0.73; O -3.25 -0.46 -1.20", "its_own_atoms'_wavenumbers_cm⁻¹": [680, 626, 546], "highest_filled_Kohn–Sham_level,_where_it's_over_the_valence_edge_and_lies_at_the_defect,_from_the_conduction_edge_eV": {"r²SCAN": -0.79, "HSE06": -1.79, "DD-PBE0": -2.72, "HISS": -2.63, "HSE06, relaxed": -1.83}, "formation_energy_eV": {"r²SCAN": 3.76, "HSE06": 3.57, "DD-PBE0": 3.19, "HISS": 3.33, "HSE06, relaxed": 3.53}, "of_which_the_images'_correction_in_r²SCAN_eV": 0.12, "to_add_for_a_free_energy_eV": {"against": "1 bar of N₂ and 0.2 bar of O₂", "100 °C": -0.04}}], "between_the_charges'_forms_in_r²SCAN_Å": {"+1 and 0": 1.9, "+1 and −1": 1.9, "0 and −1": 0.0}, "levels_from_the_conduction_edge_eV": {"(+1/−1)": {"r²SCAN": -1.04, "HSE06": -1.21, "DD-PBE0": -1.61, "HISS": -1.61, "HSE06, relaxed": -1.22}, "(+1/0)": {"r²SCAN": -1.21, "HSE06": -1.03, "DD-PBE0": -1.4, "HISS": -1.37, "HSE06, relaxed": -1.07}, "(0/−1)": {"r²SCAN": -0.87, "HSE06": -1.38, "DD-PBE0": -1.81, "HISS": -1.84, "HSE06, relaxed": -1.38}}, "those_levels_over_the_valence_edge_eV": {"(+1/−1)": {"r²SCAN": 0.34, "HSE06": 1.27, "DD-PBE0": 1.82, "HISS": 1.82, "HSE06, relaxed": 1.3}, "(+1/0)": {"r²SCAN": 0.17, "HSE06": 1.45, "DD-PBE0": 2.02, "HISS": 2.06, "HSE06, relaxed": 1.45}, "(0/−1)": {"r²SCAN": 0.51, "HSE06": 1.09, "DD-PBE0": 1.62, "HISS": 1.59, "HSE06, relaxed": 1.14}}, "correlation_energy_U,_the_second_electron's_level_less_the_first's_eV": {"r²SCAN": 0.34, "HSE06": -0.35, "DD-PBE0": -0.41, "HISS": -0.47, "HSE06, relaxed": -0.31}, "stablest_of_these_charges_at_the_conduction_edge,_before_any_hop": {"r²SCAN": "−1", "HSE06": "−1", "DD-PBE0": "−1", "HISS": "−1", "HSE06, relaxed": "−1"}, "those_methods_agree_on_it": true, "formation_energy_of_this_site's_bare_vacancy,_before_any_settling_elsewhere,_by_charge_eV": {"+2": {"r²SCAN": 4.28, "HSE06": 4.5, "DD-PBE0": 5.34, "HISS": 5.56, "HSE06, relaxed": 4.53}, "0": {"r²SCAN": 4.16, "HSE06": 3.99, "DD-PBE0": 4.04, "HISS": 4.41, "HSE06, relaxed": 3.97}}, "energy_of_filling_it_from_½N₂,_with_electrons_at_the_conduction_edge_eV": {"from charge 0 to −1": {"r²SCAN": -0.4, "HSE06": -0.42, "DD-PBE0": -0.85, "HISS": -1.08, "HSE06, relaxed": -0.44}, "from charge +2 to −1": {"r²SCAN": -0.52, "HSE06": -0.93, "DD-PBE0": -2.15, "HISS": -2.23, "HSE06, relaxed": -1.0}}, "repeats": [{"method": "r²SCAN in VASP 6.6.1, with its usual PAW potentials (In_d, Ga_d, Zn, O and N), at 600 eV and at the same k-point and structures. Where a filled level lies within 0.5 eV of the conduction edge, the lower of a singlet and a triplet is taken. A charged cell's PBEsol start warns of BRMIX, as it begins from neutral atoms. The gases, the alignment, the gap and the edge are VASP's own, the last two from a run at Γ alone.", "cell's_gap_eV": 1.35, "formation_energy_by_charge_eV": {"+1": 5.88, "−1": 3.74}, "level_(+1/−1)_from_the_conduction_edge_eV": -1.07}], "note_on_the_runs": "A run of rough relaxations has up to four, with the time of all and the steps of the longest.", "run_times": ["rough r²SCAN relaxations of a search, in our DFT code, 26 runs (168 atoms): 53 to 1,145 s each on 4 vCPUs (AMD EPYC, Intel Xeon).", "relaxations with a learned potential, and not DFT, 2 runs (168 atoms): 7 to 9 s each on one shared H100.", "r²SCAN relaxation and single point, in our DFT code, 3 runs (168 atoms): 161 to 867 s each on 8 vCPUs (AMD EPYC, Intel Xeon).", "single points in HSE06, DD-PBE0, HISS, with the search for lower states, in our DFT code, 3 runs (168 atoms): 43 to 124 s each on one H100.", "HSE06 relaxation and single point, in our DFT code, 3 runs (168 atoms): 23 to 52 s each on one H100.", "r²SCAN force constants by finite differences, in our DFT code, 3 runs (168 atoms): 256 to 395 s each on 8 vCPUs (AMD EPYC, Intel Xeon).", "the molecule N₂ in each method, with its modes, in our DFT code (2 atoms): 578 s on 8 vCPUs (Intel Xeon).", "the molecule O₂ in each method, in our DFT code (2 atoms): 231 s on 8 vCPUs (AMD EPYC).", "r²SCAN relaxation and single point, in our DFT code (168 atoms): 17 s on one H100.", "single points in HSE06, DD-PBE0, HISS, with the search for lower states, in our DFT code (168 atoms): 39 s on one H200.", "HSE06 relaxation and single point, in our DFT code (168 atoms): 20 s on one H200.", "single points in r²SCAN, HSE06, DD-PBE0, HISS, with the search for lower states, in our DFT code (168 atoms): 146 s on one H100.", "single points in HSE06, with the search for lower states, in our DFT code (168 atoms): 40 s on one H100."]}